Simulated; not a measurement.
{"material": "amorphous Y₀.₈Hf₀.₂O₁.₁₆N₀.₂₉ on GaN", "family": "amorphous insulators on GaN and silicon carbide", "design": {"channel": "GaN", "host": "Y", "guest": "Hf", "share": 0.2, "nitrogen": 0.2}, "what": "one periodic stack of amorphous Y₀.₈Hf₀.₂O₁.₁₆N₀.₂₉ and GaN(0001), with two interfaces", "formula": "Ga120Hf9Y34H18N134O57", "method": "Quenched from the melt with the learned potential PET-MAD, and partly relaxed in r²SCAN with the channel's inner planes held. The barriers use this stack's line-up, HSE06 edges for the channel, and dielectric-dependent PBE0 edges for the vibrating glass. The channel is two mirrored halves, whose backs are capped with hydrogen and face each other across a gap.", "check_against_measurements": {"summary": "Barriers for holes were compared with 18 photoemission values from three groups, mostly of simple oxides on GaN. A change of insulator within one group's values was 0.63 eV off, against 1.03 eV for predicting no change, but among the metal oxides alone it was hardly better than predicting no change. Barriers for electrons failed the same check (1.6 eV off, no better than no change), and oxynitrides, the interface's own dipole and the other properties are unchecked.", "properties": {"barrier for holes": {"bar": "missed, with an error in a change of 0.63 eV, where 0.5 was allowed and predicting no change gives 1.03", "least_change_taken_as_resolved": "0.65 eV"}}, "failed": {"barrier for electrons": "an error in a change of 1.63 eV, against a bar of 0.50 and 1.60 for predicting no change"}}, "known_limit": "Against 12 measured cases on GaN and SiC, ten of this method's conduction edges were within about 0.8 eV, as often high as low. MgO's was about 3 eV too low, and that of an oxide of Al and Ti 1.5 eV too high. So a change in the barrier for electrons between insulators was no better than predicting none.", "caveats": ["By our own rule, a cell is partly crystallised if its cations' strongest Bragg peak is over half a perfect crystal's. Glassy ones have 0.15 to 0.4 of it, and some lie between.", "The hybrid's gaps of these glasses can miss those of real films by about 2 eV either way. Silica's is 9.9 eV against a measured 8.9 (Afanas'ev and Stesmans, 2000), and MgO's barriers on GaN are 2.3 eV for holes and 0.1 for electrons, against a measured 1.2 and 2.8 (Supardan and colleagues, 2019)."], "quench_ps": 13.8, "partly_crystallised": false, "strongest_bragg_peak_of_the_cations": 0.273, "barriers_ev": {"electrons": 1.266, "holes": -0.164}, "r2scan_gap_at_one_k_point_ev": 1.566, "largest_force_left_ev_angstrom": 0.065, "structure_from_learned_potential": {"lattice_angstrom": [[9.567, 5.524, 0.0], [-9.567, 5.524, 0.0], [0.0, 0.0, 47.88]], "sites_fractional": [["Ga", 0.0026, 0.4978, 0.5871], ["Ga", 0.1698, 0.833, 0.5775], ["Ga", 0.0229, 0.005, 0.59], ["Ga", 0.1609, 0.3275, 0.5882], ["Ga", 0.3424, 0.6656, 0.5858], ["Ga", 0.3445, 0.1773, 0.5874], ["Ga", 0.5052, 0.5034, 0.5796], ["Ga", 0.6872, 0.8576, 0.5879], ["Ga", 0.4999, 0.9995, 0.5893], ["Ga", 0.6788, 0.3321, 0.5863], ["Ga", 0.8381, 0.67, 0.5845], ["Ga", 0.8222, 0.1408, 0.5872], ["N", 0.1733, 0.6651, 0.5727], ["N", 0.3375, 0.0051, 0.5733], ["N", 0.1787, 0.1739, 0.5731], ["N", 0.3316, 0.4936, 0.5726], ["N", 0.5066, 0.837, 0.5738], ["N", 0.5135, 0.3394, 0.5722], ["N", 0.6701, 0.6764, 0.5737], ["N", 0.8572, 0.0009, 0.5706], ["N", 0.6649, 0.1591, 0.5729], ["N", 0.8398, 0.5025, 0.5723], ["N", 0.0048, 0.8349, 0.5711], ["N", 0.9927, 0.3249, 0.5745], ["Ga", 0.1668, 0.6641, 0.531], ["Ga", 0.3367, 0.0033, 0.5314], ["Ga", 0.1669, 0.1668, 0.5327], ["Ga", 0.331, 0.4981, 0.5313], ["Ga", 0.5017, 0.8348, 0.5327], ["Ga", 0.5017, 0.3325, 0.5312], ["Ga", 0.6685, 0.6703, 0.5316], ["Ga", 0.8367, 0.0005, 0.5314], ["Ga", 0.6668, 0.1651, 0.5322], ["Ga", 0.8341, 0.4998, 0.5318], ["Ga", 0.9988, 0.8351, 0.5307], ["Ga", 0.9982, 0.3309, 0.5329], ["N", 0.0, 0.5, 0.5184], ["N", 0.1667, 0.8333, 0.5184], ["N", 0.0, 0.0, 0.5184], ["N", 0.1667, 0.3333, 0.5184], ["N", 0.3333, 0.6667, 0.5184], ["N", 0.3333, 0.1667, 0.5184], ["N", 0.5, 0.5, 0.5184], ["N", 0.6667, 0.8333, 0.5184], ["N", 0.5, 0.0, 0.5184], ["N", 0.6667, 0.3333, 0.5184], ["N", 0.8333, 0.6667, 0.5184], ["N", 0.8333, 0.1667, 0.5184], ["Ga", 0.0, 0.5, 0.4775], ["Ga", 0.1667, 0.8333, 0.4775], ["Ga", 0.0, 0.0, 0.4775], ["Ga", 0.1667, 0.3333, 0.4775], ["Ga", 0.3333, 0.6667, 0.4775], ["Ga", 0.3333, 0.1667, 0.4775], ["Ga", 0.5, 0.5, 0.4775], ["Ga", 0.6667, 0.8333, 0.4775], ["Ga", 0.5, 0.0, 0.4775], ["Ga", 0.6667, 0.3333, 0.4775], ["Ga", 0.8333, 0.6667, 0.4775], ["Ga", 0.8333, 0.1667, 0.4775], ["N", 0.1667, 0.6667, 0.4641], ["N", 0.3333, 1.0, 0.4641], ["N", 0.1667, 0.1667, 0.4641], ["N", 0.3333, 0.5, 0.4641], ["N", 0.5, 0.8333, 0.4641], ["N", 0.5, 0.3333, 0.4641], ["N", 0.6667, 0.6667, 0.4641], ["N", 0.8333, 1.0, 0.4641], ["N", 0.6667, 0.1667, 0.4641], ["N", 0.8333, 0.5, 0.4641], ["N", 0.0, 0.8333, 0.4641], ["N", 1.0, 0.3333, 0.4641], ["Ga", 0.1667, 0.6667, 0.4233], ["Ga", 0.3333, 1.0, 0.4233], ["Ga", 0.1667, 0.1667, 0.4233], ["Ga", 0.3333, 0.5, 0.4233], ["Ga", 0.5, 0.8333, 0.4233], ["Ga", 0.5, 0.3333, 0.4233], ["Ga", 0.6667, 0.6667, 0.4233], ["Ga", 0.8333, 1.0, 0.4233], ["Ga", 0.6667, 0.1667, 0.4233], ["Ga", 0.8333, 0.5, 0.4233], ["Ga", 0.0, 0.8333, 0.4233], ["Ga", 1.0, 0.3333, 0.4233], ["N", 0.0, 0.5, 0.4099], ["N", 0.1667, 0.8333, 0.4099], ["N", 0.0, 0.0, 0.4099], ["N", 0.1667, 0.3333, 0.4099], ["N", 0.3333, 0.6667, 0.4099], ["N", 0.3333, 0.1667, 0.4099], ["N", 0.5, 0.5, 0.4099], ["N", 0.6667, 0.8333, 0.4099], ["N", 0.5, 0.0, 0.4099], ["N", 0.6667, 0.3333, 0.4099], ["N", 0.8333, 0.6667, 0.4099], ["N", 0.8333, 0.1667, 0.4099], ["Ga", 0.0, 0.5, 0.369], ["Ga", 0.1667, 0.8333, 0.369], ["Ga", 0.0, 0.0, 0.369], ["Ga", 0.1667, 0.3333, 0.369], ["Ga", 0.3333, 0.6667, 0.369], ["Ga", 0.3333, 0.1667, 0.369], ["Ga", 0.5, 0.5, 0.369], ["Ga", 0.6667, 0.8333, 0.369], ["Ga", 0.5, 0.0, 0.369], ["Ga", 0.6667, 0.3333, 0.369], ["Ga", 0.8333, 0.6667, 0.369], ["Ga", 0.8333, 0.1667, 0.369], ["N", 0.1667, 0.6667, 0.3557], ["N", 0.3333, 1.0, 0.3557], ["N", 0.1667, 0.1667, 0.3557], ["N", 0.3333, 0.5, 0.3557], ["N", 0.5, 0.8333, 0.3557], ["N", 0.5, 0.3333, 0.3557], ["N", 0.6667, 0.6667, 0.3557], ["N", 0.8333, 1.0, 0.3557], ["N", 0.6667, 0.1667, 0.3557], ["N", 0.8333, 0.5, 0.3557], ["N", 0.0, 0.8333, 0.3557], ["N", 1.0, 0.3333, 0.3557], ["H", 0.3333, 1.0, 0.3344], ["H", 0.1667, 0.1667, 0.3344], ["H", 0.3333, 0.5, 0.3344], ["H", 0.5, 0.8333, 0.3344], ["H", 0.6667, 0.6667, 0.3344], ["H", 0.6667, 0.1667, 0.3344], ["H", 0.8333, 0.5, 0.3344], ["H", 0.0, 0.8333, 0.3344], ["H", 1.0, 0.3333, 0.3344], ["Ga", 0.9935, 0.5039, 0.0051], ["Ga", 0.1627, 0.8388, 0.0082], ["Ga", 0.9919, 0.0034, 0.9951], ["Ga", 0.1634, 0.3381, 0.9964], ["Ga", 0.3239, 0.6719, 0.9956], ["Ga", 0.325, 0.166, 0.9979], ["Ga", 0.4977, 0.502, 0.0064], ["Ga", 0.6607, 0.8356, 0.9993], ["Ga", 0.4981, 0.0004, 0.0011], ["Ga", 0.6546, 0.3258, 0.0005], ["Ga", 0.8442, 0.6606, 0.998], ["Ga", 0.8286, 0.1745, 0.9993], ["N", 0.1617, 0.6688, 0.0145], ["N", 0.331, 0.0038, 0.0146], ["N", 0.1589, 0.1692, 0.0116], ["N", 0.33, 0.5061, 0.0113], ["N", 0.492, 0.828, 0.0135], ["N", 0.4914, 0.3319, 0.014], ["N", 0.6722, 0.6684, 0.0111], ["N", 0.8275, 0.004, 0.0121], ["N", 0.6626, 0.167, 0.015], ["N", 0.8226, 0.4916, 0.015], ["N", 0.9944, 0.8384, 0.0137], ["N", 0.0016, 0.3396, 0.0131], ["Ga", 0.1676, 0.6663, 0.0557], ["Ga", 0.3354, 0.0027, 0.0553], ["Ga", 0.1651, 0.1664, 0.0526], ["Ga", 0.3304, 0.5005, 0.0538], ["Ga", 0.499, 0.8324, 0.0538], ["Ga", 0.4988, 0.3313, 0.0549], ["Ga", 0.6693, 0.6689, 0.054], ["Ga", 0.8333, 0.001, 0.0531], ["Ga", 0.6671, 0.1667, 0.0547], ["Ga", 0.831, 0.4988, 0.0553], ["Ga", 0.9973, 0.8349, 0.0547], ["Ga", 0.0003, 0.3324, 0.0543], ["N", 0.0, 0.5, 0.0676], ["N", 0.1667, 0.8333, 0.0676], ["N", 0.0, 0.0, 0.0676], ["N", 0.1667, 0.3333, 0.0676], ["N", 0.3333, 0.6667, 0.0676], ["N", 0.3333, 0.1667, 0.0676], ["N", 0.5, 0.5, 0.0676], ["N", 0.6667, 0.8333, 0.0676], ["N", 0.5, 0.0, 0.0676], ["N", 0.6667, 0.3333, 0.0676], ["N", 0.8333, 0.6667, 0.0676], ["N", 0.8333, 0.1667, 0.0676], ["Ga", 0.0, 0.5, 0.1085], ["Ga", 0.1667, 0.8333, 0.1085], ["Ga", 0.0, 0.0, 0.1085], ["Ga", 0.1667, 0.3333, 0.1085], ["Ga", 0.3333, 0.6667, 0.1085], ["Ga", 0.3333, 0.1667, 0.1085], ["Ga", 0.5, 0.5, 0.1085], ["Ga", 0.6667, 0.8333, 0.1085], ["Ga", 0.5, 0.0, 0.1085], ["Ga", 0.6667, 0.3333, 0.1085], ["Ga", 0.8333, 0.6667, 0.1085], ["Ga", 0.8333, 0.1667, 0.1085], ["N", 0.1667, 0.6667, 0.1219], ["N", 0.3333, 1.0, 0.1219], ["N", 0.1667, 0.1667, 0.1219], ["N", 0.3333, 0.5, 0.1219], ["N", 0.5, 0.8333, 0.1219], ["N", 0.5, 0.3333, 0.1219], ["N", 0.6667, 0.6667, 0.1219], ["N", 0.8333, 1.0, 0.1219], ["N", 0.6667, 0.1667, 0.1219], ["N", 0.8333, 0.5, 0.1219], ["N", 0.0, 0.8333, 0.1219], ["N", 1.0, 0.3333, 0.1219], ["Ga", 0.1667, 0.6667, 0.1627], ["Ga", 0.3333, 1.0, 0.1627], ["Ga", 0.1667, 0.1667, 0.1627], ["Ga", 0.3333, 0.5, 0.1627], ["Ga", 0.5, 0.8333, 0.1627], ["Ga", 0.5, 0.3333, 0.1627], ["Ga", 0.6667, 0.6667, 0.1627], ["Ga", 0.8333, 1.0, 0.1627], ["Ga", 0.6667, 0.1667, 0.1627], ["Ga", 0.8333, 0.5, 0.1627], ["Ga", 0.0, 0.8333, 0.1627], ["Ga", 1.0, 0.3333, 0.1627], ["N", 0.0, 0.5, 0.1761], ["N", 0.1667, 0.8333, 0.1761], ["N", 0.0, 0.0, 0.1761], ["N", 0.1667, 0.3333, 0.1761], ["N", 0.3333, 0.6667, 0.1761], ["N", 0.3333, 0.1667, 0.1761], ["N", 0.5, 0.5, 0.1761], ["N", 0.6667, 0.8333, 0.1761], ["N", 0.5, 0.0, 0.1761], ["N", 0.6667, 0.3333, 0.1761], ["N", 0.8333, 0.6667, 0.1761], ["N", 0.8333, 0.1667, 0.1761], ["Ga", 0.0, 0.5, 0.217], ["Ga", 0.1667, 0.8333, 0.217], ["Ga", 0.0, 0.0, 0.217], ["Ga", 0.1667, 0.3333, 0.217], ["Ga", 0.3333, 0.6667, 0.217], ["Ga", 0.3333, 0.1667, 0.217], ["Ga", 0.5, 0.5, 0.217], ["Ga", 0.6667, 0.8333, 0.217], ["Ga", 0.5, 0.0, 0.217], ["Ga", 0.6667, 0.3333, 0.217], ["Ga", 0.8333, 0.6667, 0.217], ["Ga", 0.8333, 0.1667, 0.217], ["N", 0.1667, 0.6667, 0.2303], ["N", 0.3333, 1.0, 0.2303], ["N", 0.1667, 0.1667, 0.2303], ["N", 0.3333, 0.5, 0.2303], ["N", 0.5, 0.8333, 0.2303], ["N", 0.5, 0.3333, 0.2303], ["N", 0.6667, 0.6667, 0.2303], ["N", 0.8333, 1.0, 0.2303], ["N", 0.6667, 0.1667, 0.2303], ["N", 0.8333, 0.5, 0.2303], ["N", 0.0, 0.8333, 0.2303], ["N", 1.0, 0.3333, 0.2303], ["H", 0.3333, 1.0, 0.2516], ["H", 0.1667, 0.1667, 0.2516], ["H", 0.3333, 0.5, 0.2516], ["H", 0.5, 0.8333, 0.2516], ["H", 0.6667, 0.6667, 0.2516], ["H", 0.6667, 0.1667, 0.2516], ["H", 0.8333, 0.5, 0.2516], ["H", 0.0, 0.8333, 0.2516], ["H", 1.0, 0.3333, 0.2516], ["O", 0.0243, 0.5169, 0.6253], ["O", 0.5879, 0.6103, 0.8676], ["O", 0.452, 0.9817, 0.6274], ["N", 0.3311, 0.5944, 0.7348], ["O", 0.0363, 0.3367, 0.6831], ["Y", 0.1824, 0.5144, 0.652], ["O", 0.0401, 0.5576, 0.9185], ["Y", 0.122, 0.597, 0.7605], ["O", 0.6002, 0.2858, 0.9079], ["O", 0.1308, 0.2807, 0.8364], ["O", 0.9121, 0.5814, 0.7425], ["O", 0.138, 0.3177, 0.6271], ["O", 0.3332, 0.4239, 0.6784], ["Y", 0.977, 0.2559, 0.8684], ["O", 0.294, 0.7474, 0.6685], ["O", 0.6, 0.7744, 0.8159], ["Y", 0.9917, 0.8066, 0.8234], ["Y", 0.2415, 0.2156, 0.6518], ["Y", 0.8229, 0.3832, 0.9383], ["O", 0.4815, 0.9519, 0.8609], ["O", 0.7727, 0.1686, 0.7403], ["O", 0.8373, 0.8489, 0.8436], ["N", 0.3247, 0.1552, 0.9594], ["Y", 0.4391, 0.3191, 0.7801], ["O", 0.018, 0.7911, 0.6685], ["Y", 0.1939, 0.5062, 0.825], ["O", 0.1201, 0.9935, 0.8531], ["Y", 0.6454, 0.1531, 0.8776], ["Y", 0.119, 0.0374, 0.7648], ["O", 0.1137, 0.7352, 0.8489], ["Hf", 0.2579, 0.2005, 0.8378], ["O", 0.1262, 0.4871, 0.8708], ["O", 0.7242, 0.1874, 0.6785], ["N", 0.4748, 0.942, 0.7283], ["O", 0.3144, 0.9468, 0.9166], ["N", 0.9105, 0.6429, 0.9621], ["Y", 0.7051, 0.9676, 0.7149], ["Hf", 0.3062, 0.9961, 0.7182], ["O", 0.9384, 0.0454, 0.7943], ["O", 0.5463, 0.7852, 0.6904], ["O", 0.7866, 0.6924, 0.709], ["Y", 0.8468, 0.5254, 0.6471], ["N", 0.0071, 0.4319, 0.7985], ["Hf", 0.9374, 0.9222, 0.8814], ["Y", 0.8247, 0.0702, 0.9296], ["N", 0.5065, 0.0059, 0.963], ["O", 0.6346, 0.3152, 0.9626], ["O", 0.8447, 0.2268, 0.9625], ["O", 0.9786, 0.8154, 0.7798], ["Y", 0.5755, 0.1104, 0.7626], ["O", 0.7239, 0.1127, 0.7982], ["O", 0.6964, 0.838, 0.751], ["Y", 0.5757, 0.5775, 0.6822], ["Y", 0.1738, 0.186, 0.9354], ["Y", 0.8697, 0.3567, 0.7097], ["O", 0.8524, 0.685, 0.6217], ["O", 0.169, 0.3548, 0.9577], ["Y", 0.4861, 0.3913, 0.884], ["Y", 0.5868, 0.8209, 0.8765], ["O", 0.1479, 0.2416, 0.7547], ["O", 0.2605, 0.1253, 0.8018], ["Hf", 0.7692, 0.9756, 0.817], ["N", 0.2887, 0.6887, 0.9573], ["N", 0.7674, 0.8634, 0.9046], ["N", 0.7409, 0.997, 0.62], ["O", 0.6392, 0.8177, 0.9602], ["O", 0.6104, 0.9946, 0.9112], ["O", 0.7167, 0.3237, 0.6233], ["O", 0.5785, 0.564, 0.7788], ["O", 0.0185, 0.1205, 0.8976], ["Y", 0.8781, 0.1705, 0.6534], ["O", 0.9899, 0.7962, 0.9035], ["Y", 0.233, 0.518, 0.9204], ["Y", 0.9513, 0.2354, 0.7725], ["O", 0.9617, 0.5461, 0.6858], ["Y", 0.1983, 0.3781, 0.718], ["Hf", 0.4699, 0.133, 0.9396], ["O", 0.359, 0.6461, 0.6231], ["Y", 0.2255, 0.9039, 0.6485], ["N", 0.083, 0.0087, 0.6277], ["Hf", 0.365, 0.7532, 0.7087], ["Y", 0.2862, 0.9383, 0.8708], ["Y", 0.5251, 0.8263, 0.6452], ["Hf", 0.6148, 0.5965, 0.8267], ["O", 0.6408, 0.4255, 0.6709], ["O", 0.7938, 0.585, 0.8238], ["N", 0.3725, 0.1331, 0.7495], ["Y", 0.8779, 0.8601, 0.6505], ["O", 0.396, 0.2268, 0.6241], ["O", 0.0946, 0.9286, 0.7245], ["N", 0.3294, 0.0764, 0.6781], ["O", 0.3871, 0.1761, 0.8666], ["O", 0.8588, 0.01, 0.6801], ["Y", 0.4863, 0.7022, 0.7701], ["Hf", 0.9889, 0.7173, 0.7081], ["Y", 0.8204, 0.7781, 0.9406], ["O", 0.3107, 0.3694, 0.9062], ["O", 0.8523, 0.2552, 0.9055], ["Y", 0.9812, 0.5627, 0.8747], ["O", 0.8209, 0.3538, 0.8557], ["N", 0.9675, 0.9932, 0.956], ["Y", 0.1223, 0.7584, 0.9384], ["N", 0.4392, 0.399, 0.8286], ["O", 0.1888, 0.7608, 0.7228], ["O", 0.4188, 0.705, 0.9062], ["O", 0.7827, 0.0596, 0.8551], ["O", 0.0351, 0.4021, 0.7391], ["Hf", 0.4841, 0.8394, 0.9405], ["Y", 0.5517, 0.2076, 0.6555], ["Y", 0.7847, 0.6915, 0.7557], ["O", 0.6433, 0.7113, 0.6474], ["O", 0.6241, 0.3079, 0.783], ["O", 0.2958, 0.6592, 0.7926], ["Y", 0.7985, 0.3875, 0.8116]]}, "structure_after_r2scan": {"lattice_angstrom": [[9.567, 5.524, 0.0], [-9.567, 5.524, 0.0], [0.0, 0.0, 47.88]], "sites_fractional": [["Ga", 0.0017, 0.4957, 0.5873], ["Ga", 0.1686, 0.8327, 0.5784], ["Ga", 0.0205, 0.0031, 0.5904], ["Ga", 0.1605, 0.3258, 0.5881], ["Ga", 0.341, 0.6641, 0.5861], ["Ga", 0.3436, 0.1756, 0.5874], ["Ga", 0.5043, 0.5027, 0.5805], ["Ga", 0.6857, 0.8563, 0.588], ["Ga", 0.4989, 0.997, 0.5894], ["Ga", 0.6772, 0.3306, 0.5861], ["Ga", 0.837, 0.6674, 0.5849], ["Ga", 0.8202, 0.1395, 0.5874], ["N", 0.1721, 0.6645, 0.573], ["N", 0.3369, 0.0038, 0.5732], ["N", 0.1772, 0.1714, 0.5731], ["N", 0.331, 0.4927, 0.5727], ["N", 0.5051, 0.8348, 0.5737], ["N", 0.5125, 0.3389, 0.5723], ["N", 0.6697, 0.675, 0.5738], ["N", 0.8553, 0.0001, 0.5707], ["N", 0.6634, 0.1575, 0.5728], ["N", 0.8393, 0.5007, 0.5723], ["N", 0.0031, 0.8332, 0.5714], ["N", 0.9923, 0.3234, 0.5745], ["Ga", 0.1668, 0.6643, 0.5314], ["Ga", 0.3365, 0.003, 0.5317], ["Ga", 0.1668, 0.1666, 0.5328], ["Ga", 0.3311, 0.4979, 0.5316], ["Ga", 0.5016, 0.8347, 0.5328], ["Ga", 0.5017, 0.3328, 0.5315], ["Ga", 0.6683, 0.6702, 0.532], ["Ga", 0.8367, 0.0005, 0.5316], ["Ga", 0.6665, 0.1648, 0.5324], ["Ga", 0.8342, 0.4997, 0.532], ["Ga", 0.9987, 0.8349, 0.5311], ["Ga", 0.9979, 0.3305, 0.5331], ["N", 0.0, 0.5, 0.5184], ["N", 0.1667, 0.8333, 0.5184], ["N", 0.0, 0.0, 0.5184], ["N", 0.1667, 0.3333, 0.5184], ["N", 0.3333, 0.6667, 0.5184], ["N", 0.3333, 0.1667, 0.5184], ["N", 0.5, 0.5, 0.5184], ["N", 0.6667, 0.8333, 0.5184], ["N", 0.5, 0.0, 0.5184], ["N", 0.6667, 0.3333, 0.5184], ["N", 0.8333, 0.6667, 0.5184], ["N", 0.8333, 0.1667, 0.5184], ["Ga", 0.0, 0.5, 0.4775], ["Ga", 0.1667, 0.8333, 0.4775], ["Ga", 0.0, 0.0, 0.4775], ["Ga", 0.1667, 0.3333, 0.4775], ["Ga", 0.3333, 0.6667, 0.4775], ["Ga", 0.3333, 0.1667, 0.4775], ["Ga", 0.5, 0.5, 0.4775], ["Ga", 0.6667, 0.8333, 0.4775], ["Ga", 0.5, 0.0, 0.4775], ["Ga", 0.6667, 0.3333, 0.4775], ["Ga", 0.8333, 0.6667, 0.4775], ["Ga", 0.8333, 0.1667, 0.4775], ["N", 0.1667, 0.6667, 0.4641], ["N", 0.3333, 1.0, 0.4641], ["N", 0.1667, 0.1667, 0.4641], ["N", 0.3333, 0.5, 0.4641], ["N", 0.5, 0.8333, 0.4641], ["N", 0.5, 0.3333, 0.4641], ["N", 0.6667, 0.6667, 0.4641], ["N", 0.8333, 1.0, 0.4641], ["N", 0.6667, 0.1667, 0.4641], ["N", 0.8333, 0.5, 0.4641], ["N", 0.0, 0.8333, 0.4641], ["N", 1.0, 0.3333, 0.4641], ["Ga", 0.1667, 0.6667, 0.4233], ["Ga", 0.3333, 1.0, 0.4233], ["Ga", 0.1667, 0.1667, 0.4233], ["Ga", 0.3333, 0.5, 0.4233], ["Ga", 0.5, 0.8333, 0.4233], ["Ga", 0.5, 0.3333, 0.4233], ["Ga", 0.6667, 0.6667, 0.4233], ["Ga", 0.8333, 1.0, 0.4233], ["Ga", 0.6667, 0.1667, 0.4233], ["Ga", 0.8333, 0.5, 0.4233], ["Ga", 0.0, 0.8333, 0.4233], ["Ga", 1.0, 0.3333, 0.4233], ["N", 0.0, 0.5, 0.4099], ["N", 0.1667, 0.8333, 0.4099], ["N", 0.0, 0.0, 0.4099], ["N", 0.1667, 0.3333, 0.4099], ["N", 0.3333, 0.6667, 0.4099], ["N", 0.3333, 0.1667, 0.4099], ["N", 0.5, 0.5, 0.4099], ["N", 0.6667, 0.8333, 0.4099], ["N", 0.5, 0.0, 0.4099], ["N", 0.6667, 0.3333, 0.4099], ["N", 0.8333, 0.6667, 0.4099], ["N", 0.8333, 0.1667, 0.4099], ["Ga", 0.0, 0.5, 0.369], ["Ga", 0.1667, 0.8333, 0.369], ["Ga", 0.0, 0.0, 0.369], ["Ga", 0.1667, 0.3333, 0.369], ["Ga", 0.3333, 0.6667, 0.369], ["Ga", 0.3333, 0.1667, 0.369], ["Ga", 0.5, 0.5, 0.369], ["Ga", 0.6667, 0.8333, 0.369], ["Ga", 0.5, 0.0, 0.369], ["Ga", 0.6667, 0.3333, 0.369], ["Ga", 0.8333, 0.6667, 0.369], ["Ga", 0.8333, 0.1667, 0.369], ["N", 0.1667, 0.6667, 0.3557], ["N", 0.3333, 1.0, 0.3557], ["N", 0.1667, 0.1667, 0.3557], ["N", 0.3333, 0.5, 0.3557], ["N", 0.5, 0.8333, 0.3557], ["N", 0.5, 0.3333, 0.3557], ["N", 0.6667, 0.6667, 0.3557], ["N", 0.8333, 1.0, 0.3557], ["N", 0.6667, 0.1667, 0.3557], ["N", 0.8333, 0.5, 0.3557], ["N", 0.0, 0.8333, 0.3557], ["N", 1.0, 0.3333, 0.3557], ["H", 0.3333, 1.0, 0.3344], ["H", 0.1667, 0.1667, 0.3344], ["H", 0.3333, 0.5, 0.3344], ["H", 0.5, 0.8333, 0.3344], ["H", 0.6667, 0.6667, 0.3344], ["H", 0.6667, 0.1667, 0.3344], ["H", 0.8333, 0.5, 0.3344], ["H", 0.0, 0.8333, 0.3344], ["H", 1.0, 0.3333, 0.3344], ["Ga", 0.9897, 0.5154, 0.9995], ["Ga", 0.1624, 0.8375, 0.0074], ["Ga", 0.9913, 0.9998, 0.9956], ["Ga", 0.1607, 0.3369, 0.9961], ["Ga", 0.323, 0.6688, 0.996], ["Ga", 0.3246, 0.1634, 0.9975], ["Ga", 0.4969, 0.5003, 0.0062], ["Ga", 0.6609, 0.8351, 0.9985], ["Ga", 0.4995, 0.9991, 0.0005], ["Ga", 0.6555, 0.3253, 0.0003], ["Ga", 0.8449, 0.6593, 0.0005], ["Ga", 0.8298, 0.1737, 0.9995], ["N", 0.1617, 0.6686, 0.0143], ["N", 0.3322, 0.0026, 0.0143], ["N", 0.1587, 0.1681, 0.0114], ["N", 0.3293, 0.5033, 0.0116], ["N", 0.4928, 0.8266, 0.0133], ["N", 0.4908, 0.3304, 0.0135], ["N", 0.6718, 0.6678, 0.0109], ["N", 0.8275, 0.0024, 0.0121], ["N", 0.663, 0.1659, 0.0148], ["N", 0.819, 0.4884, 0.016], ["N", 0.9953, 0.8384, 0.0145], ["N", 0.0005, 0.3461, 0.0115], ["Ga", 0.1664, 0.6652, 0.0549], ["Ga", 0.3353, 0.0022, 0.0549], ["Ga", 0.1649, 0.1666, 0.0524], ["Ga", 0.33, 0.5001, 0.0536], ["Ga", 0.4989, 0.8322, 0.0536], ["Ga", 0.499, 0.331, 0.0545], ["Ga", 0.6693, 0.6689, 0.054], ["Ga", 0.8332, 0.0009, 0.053], ["Ga", 0.6671, 0.1667, 0.0545], ["Ga", 0.8318, 0.4978, 0.0553], ["Ga", 0.9983, 0.8353, 0.055], ["Ga", 0.0003, 0.3352, 0.0529], ["N", 0.0, 0.5, 0.0676], ["N", 0.1667, 0.8333, 0.0676], ["N", 0.0, 0.0, 0.0676], ["N", 0.1667, 0.3333, 0.0676], ["N", 0.3333, 0.6667, 0.0676], ["N", 0.3333, 0.1667, 0.0676], ["N", 0.5, 0.5, 0.0676], ["N", 0.6667, 0.8333, 0.0676], ["N", 0.5, 0.0, 0.0676], ["N", 0.6667, 0.3333, 0.0676], ["N", 0.8333, 0.6667, 0.0676], ["N", 0.8333, 0.1667, 0.0676], ["Ga", 0.0, 0.5, 0.1085], ["Ga", 0.1667, 0.8333, 0.1085], ["Ga", 0.0, 0.0, 0.1085], ["Ga", 0.1667, 0.3333, 0.1085], ["Ga", 0.3333, 0.6667, 0.1085], ["Ga", 0.3333, 0.1667, 0.1085], ["Ga", 0.5, 0.5, 0.1085], ["Ga", 0.6667, 0.8333, 0.1085], ["Ga", 0.5, 0.0, 0.1085], ["Ga", 0.6667, 0.3333, 0.1085], ["Ga", 0.8333, 0.6667, 0.1085], ["Ga", 0.8333, 0.1667, 0.1085], ["N", 0.1667, 0.6667, 0.1219], ["N", 0.3333, 1.0, 0.1219], ["N", 0.1667, 0.1667, 0.1219], ["N", 0.3333, 0.5, 0.1219], ["N", 0.5, 0.8333, 0.1219], ["N", 0.5, 0.3333, 0.1219], ["N", 0.6667, 0.6667, 0.1219], ["N", 0.8333, 1.0, 0.1219], ["N", 0.6667, 0.1667, 0.1219], ["N", 0.8333, 0.5, 0.1219], ["N", 0.0, 0.8333, 0.1219], ["N", 1.0, 0.3333, 0.1219], ["Ga", 0.1667, 0.6667, 0.1627], ["Ga", 0.3333, 1.0, 0.1627], ["Ga", 0.1667, 0.1667, 0.1627], ["Ga", 0.3333, 0.5, 0.1627], ["Ga", 0.5, 0.8333, 0.1627], ["Ga", 0.5, 0.3333, 0.1627], ["Ga", 0.6667, 0.6667, 0.1627], ["Ga", 0.8333, 1.0, 0.1627], ["Ga", 0.6667, 0.1667, 0.1627], ["Ga", 0.8333, 0.5, 0.1627], ["Ga", 0.0, 0.8333, 0.1627], ["Ga", 1.0, 0.3333, 0.1627], ["N", 0.0, 0.5, 0.1761], ["N", 0.1667, 0.8333, 0.1761], ["N", 0.0, 0.0, 0.1761], ["N", 0.1667, 0.3333, 0.1761], ["N", 0.3333, 0.6667, 0.1761], ["N", 0.3333, 0.1667, 0.1761], ["N", 0.5, 0.5, 0.1761], ["N", 0.6667, 0.8333, 0.1761], ["N", 0.5, 0.0, 0.1761], ["N", 0.6667, 0.3333, 0.1761], ["N", 0.8333, 0.6667, 0.1761], ["N", 0.8333, 0.1667, 0.1761], ["Ga", 0.0, 0.5, 0.217], ["Ga", 0.1667, 0.8333, 0.217], ["Ga", 0.0, 0.0, 0.217], ["Ga", 0.1667, 0.3333, 0.217], ["Ga", 0.3333, 0.6667, 0.217], ["Ga", 0.3333, 0.1667, 0.217], ["Ga", 0.5, 0.5, 0.217], ["Ga", 0.6667, 0.8333, 0.217], ["Ga", 0.5, 0.0, 0.217], ["Ga", 0.6667, 0.3333, 0.217], ["Ga", 0.8333, 0.6667, 0.217], ["Ga", 0.8333, 0.1667, 0.217], ["N", 0.1667, 0.6667, 0.2303], ["N", 0.3333, 1.0, 0.2303], ["N", 0.1667, 0.1667, 0.2303], ["N", 0.3333, 0.5, 0.2303], ["N", 0.5, 0.8333, 0.2303], ["N", 0.5, 0.3333, 0.2303], ["N", 0.6667, 0.6667, 0.2303], ["N", 0.8333, 1.0, 0.2303], ["N", 0.6667, 0.1667, 0.2303], ["N", 0.8333, 0.5, 0.2303], ["N", 0.0, 0.8333, 0.2303], ["N", 1.0, 0.3333, 0.2303], ["H", 0.3333, 1.0, 0.2516], ["H", 0.1667, 0.1667, 0.2516], ["H", 0.3333, 0.5, 0.2516], ["H", 0.5, 0.8333, 0.2516], ["H", 0.6667, 0.6667, 0.2516], ["H", 0.6667, 0.1667, 0.2516], ["H", 0.8333, 0.5, 0.2516], ["H", 0.0, 0.8333, 0.2516], ["H", 1.0, 0.3333, 0.2516], ["O", 0.023, 0.5111, 0.6254], ["O", 0.587, 0.5887, 0.8684], ["O", 0.4476, 0.9746, 0.6273], ["N", 0.3277, 0.58, 0.7362], ["O", 0.0361, 0.3231, 0.6832], ["Y", 0.1798, 0.5061, 0.6526], ["O", 0.0333, 0.5354, 0.9195], ["Y", 0.1212, 0.5813, 0.761], ["O", 0.6091, 0.2695, 0.9078], ["O", 0.1477, 0.2772, 0.8379], ["O", 0.9065, 0.5623, 0.7417], ["O", 0.1393, 0.3146, 0.6267], ["O", 0.3305, 0.4191, 0.6779], ["Y", 0.9801, 0.2345, 0.8682], ["O", 0.2942, 0.7403, 0.6693], ["O", 0.5983, 0.7514, 0.8177], ["Y", 0.9935, 0.7813, 0.8236], ["Y", 0.2365, 0.2075, 0.6519], ["Y", 0.8222, 0.3558, 0.9373], ["O", 0.4825, 0.9328, 0.8599], ["O", 0.7715, 0.1493, 0.7401], ["O", 0.8399, 0.8252, 0.8441], ["N", 0.3254, 0.1425, 0.959], ["Y", 0.4439, 0.2989, 0.7815], ["O", 0.016, 0.7785, 0.6687], ["Y", 0.1852, 0.5017, 0.8267], ["O", 0.1225, 0.9681, 0.8527], ["Y", 0.6482, 0.1313, 0.8771], ["Y", 0.1174, 0.0209, 0.7657], ["O", 0.1163, 0.704, 0.8487], ["Hf", 0.2609, 0.1818, 0.839], ["O", 0.122, 0.4652, 0.8733], ["O", 0.7267, 0.1932, 0.6772], ["N", 0.4745, 0.929, 0.7277], ["O", 0.3272, 0.925, 0.9174], ["N", 0.9362, 0.6354, 0.9674], ["Y", 0.7019, 0.9448, 0.7165], ["Hf", 0.3057, 0.9841, 0.7186], ["O", 0.9408, 0.0305, 0.7953], ["O", 0.5422, 0.7675, 0.6911], ["O", 0.7858, 0.6831, 0.7093], ["Y", 0.8449, 0.5158, 0.6477], ["N", 0.0046, 0.4158, 0.7989], ["Hf", 0.9423, 0.9001, 0.8814], ["Y", 0.8227, 0.0456, 0.9299], ["N", 0.5155, 0.0017, 0.9624], ["O", 0.6381, 0.3095, 0.9623], ["O", 0.843, 0.2045, 0.9619], ["O", 0.975, 0.7952, 0.7803], ["Y", 0.5751, 0.089, 0.763], ["O", 0.7215, 0.0895, 0.7984], ["O", 0.6903, 0.8175, 0.7533], ["Y", 0.5695, 0.5686, 0.6819], ["Y", 0.1734, 0.1732, 0.9354], ["Y", 0.8668, 0.3462, 0.7106], ["O", 0.851, 0.6762, 0.6221], ["O", 0.1701, 0.3432, 0.9574], ["Y", 0.4867, 0.3703, 0.8839], ["Y", 0.5907, 0.8, 0.8765], ["O", 0.1335, 0.2157, 0.753], ["O", 0.261, 0.1127, 0.8022], ["Hf", 0.768, 0.9537, 0.8169], ["N", 0.2899, 0.6768, 0.9574], ["N", 0.7729, 0.8373, 0.9051], ["N", 0.7363, 0.9946, 0.6197], ["O", 0.642, 0.8137, 0.9594], ["O", 0.6153, 0.9708, 0.9096], ["O", 0.7116, 0.3202, 0.623], ["O", 0.5776, 0.5427, 0.7806], ["O", 0.0213, 0.0976, 0.8971], ["Y", 0.8745, 0.1607, 0.6541], ["O", 0.9963, 0.7759, 0.9041], ["Y", 0.2331, 0.5007, 0.9194], ["Y", 0.9482, 0.2172, 0.7725], ["O", 0.9633, 0.5337, 0.6858], ["Y", 0.1946, 0.3636, 0.7183], ["Hf", 0.4712, 0.1225, 0.9393], ["O", 0.3565, 0.644, 0.6233], ["Y", 0.2261, 0.8936, 0.6495], ["N", 0.0751, 0.003, 0.6281], ["Hf", 0.3622, 0.7385, 0.7097], ["Y", 0.2883, 0.9144, 0.8711], ["Y", 0.5241, 0.8207, 0.646], ["Hf", 0.6186, 0.5741, 0.8279], ["O", 0.637, 0.42, 0.6708], ["O", 0.7989, 0.564, 0.8256], ["N", 0.3719, 0.1169, 0.7502], ["Y", 0.8756, 0.8483, 0.6515], ["O", 0.3917, 0.2226, 0.6242], ["O", 0.0935, 0.9132, 0.7251], ["N", 0.326, 0.0681, 0.6784], ["O", 0.3805, 0.1492, 0.8695], ["O", 0.8449, 0.9942, 0.6802], ["Y", 0.4815, 0.6787, 0.7723], ["Hf", 0.9879, 0.7041, 0.7084], ["Y", 0.8295, 0.7643, 0.9415], ["O", 0.3113, 0.3531, 0.9063], ["O", 0.8539, 0.2304, 0.9053], ["Y", 0.9757, 0.5389, 0.8755], ["O", 0.823, 0.3305, 0.8561], ["N", 0.9693, 0.9785, 0.9564], ["Y", 0.1295, 0.7394, 0.9385], ["N", 0.4551, 0.3709, 0.8311], ["O", 0.1861, 0.7448, 0.7237], ["O", 0.4159, 0.69, 0.9056], ["O", 0.7844, 0.0371, 0.8551], ["O", 0.032, 0.3865, 0.7395], ["Hf", 0.4802, 0.8289, 0.9395], ["Y", 0.5491, 0.2036, 0.6556], ["Y", 0.7821, 0.6712, 0.7561], ["O", 0.6392, 0.7034, 0.6467], ["O", 0.6284, 0.2884, 0.7823], ["O", 0.2936, 0.6468, 0.794], ["Y", 0.7951, 0.3655, 0.8123]]}, "definitions": "The barrier for holes is the channel's valence edge less the insulator's, and that for electrons is the insulator's conduction edge less the channel's. By our own rule, the glass's valence edge passes over one filled level for every 20 anions, which in oxides usually puts it 0.2 to 0.7 eV under the highest, and with nitrogen can put it further. Its conduction edge passes over up to as many empty levels that are spread over fewer than ten atoms.", "run_times": ["r²SCAN and HSE06 on the channel's crystal (4 atoms): 11 s on 16 vCPUs (Intel Xeon).", "melt, quench and vibrations of the glass with PET-MAD, 6 runs (98 atoms): 1,075 to 2,296 s each on 4 vCPUs (AMD EPYC, Intel Xeon).", "r²SCAN relaxation of the glass in the DFT code, 6 runs (98 atoms): 139 to 633 s each on 16 vCPUs (Intel Xeon).", "levels of the glass in the DFT code, once with HSE06 and twice with dielectric-dependent PBE0, 6 runs (98 atoms): 383 to 895 s each on 16 vCPUs (Intel Xeon).", "melt and quench of the insulator on the channel with PET-MAD, 10 runs (282 atoms): 648 to 1,760 s each on 16 vCPUs (AMD EPYC, Intel Xeon).", "r²SCAN relaxation of the stack in the DFT code, 10 runs (372 atoms): 588 to 2,062 s each on 16 vCPUs (Intel Xeon)."]}